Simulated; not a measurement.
{"step": "CH3CHCH2* → CH2CHCH2* + H*", "covered_by": "CO*, 10 in the cell, or 9.9 a nm²", "face": "Rh(111)", "about": "Part of a network of reactions for the thermal atomic layer deposition of Rh on itself. The slab was cut from the crystal at rev-vdW-DF2's lattice (a = 3.811 Å), and is 6.6 Å thick, with its lowest 50% of atoms held. In rev-vdW-DF2's tests of this slab with Cl, CO and an adatom, a finer k-mesh than the energies' moved an energy of adsorption by up to 0.01 eV (0.6%), a wider cell (where the site was the same) by 0.04 eV (2.1%), and more held layers by 0.06 eV (3.0%), where the percentages are of those energies' mean size. The clean slab has no moment in rev-vdW-DF2, but r²SCAN+rVV10 has a magnetic state that is 3 meV an atom lower, which isn't used.", "method": "Plane-wave PAW DFT in our DFT code. rev-vdW-DF2 made the structures and vibrations, from starts that learned potentials proposed, and r²SCAN+rVV10, optB88-vdW and RPBE are single points on those structures. optB88-vdW is close kin to rev-vdW-DF2, so their agreement shows little. RPBE has no dispersion, so it binds large fragments too weakly, to the slab and to each other. A star marks what is adsorbed. Energies are electronic, with no zero-point energy unless they say so. PET-MAD ran with D3 dispersion. The slab is Rh64, with its lowest 32 atoms held, in a cell of 1.01 nm² by 25 Å, with a dipole correction. Its k-mesh is 2×2 shifted for structures and 3×3 shifted for energies, which are extrapolated from a Gaussian smearing of 0.2 eV. Each energy had a search for lower electronic states. rev-vdW-DF2's also tested for a magnet, and the other methods have spin only where it found one. In a bond or a structure the slab's atoms are marked (s) and the layer's (l), and z is from the slab's highest atom under the layer alone. Atoms count as bonded within 1.22 times the sum of their covalent radii plus 0.1 Å, and hollows of different stacking aren't told apart. Wavenumbers are with the slab held still, so by the reduced mass the stretch of a bond to one of its atoms is too low, by up to about half where that atom is much the lighter. The layer is held still too, so the stretch of a heavy atom's bond to one of its light atoms can be several times too low. The layer's copies are spectators, and whatever the equation names is added to them. Every structure has that same count, which stay whole on the slab but are arranged anew, and its energy is taken against the layer alone, as its own search arranged it, which needn't be the lowest way. What is added can squeeze the spectators into the rest of a small cell, which can cost more than on a wide face at this coverage. Only a metal atom that is added, bare or in a complex, may bond to spectators, and not if one of its ligands is their like. Any other bond to one counts as another species, and so as another step. Whether such a layer would form, or last at a process's temperature, isn't tested here. Each reactant and product is at its lowest found, in a cell of its own with the whole layer.", "the_layer_alone_in_rev-vdW-DF2": {"copies_by_their_bonds": {"C to 3 Rh": 6, "C to 2 Rh": 2, "C to 1 Rh": 2}}, "search": "The learned potential PET-MAD began 18 scans and 40 guesses with the bonds half made, tried tops in 64 further arrangements of the spectators, and refined the lowest. DFT tried 3 of its lowest paths, and a lower one may exist. Moves between sites, of the spectators too, are taken to be faster than the step.", "known_errors": ["Against 15 barriers of small molecules on Ru, Rh, Ir and NiAl, derived from measurements (three are those of functionals that match molecular beams, one of them RPBE), the mean absolute error was 0.41 eV (46% of the mean size) in rev-vdW-DF2, 0.50 (55%) in r²SCAN+rVV10, 0.35 (39%) in optB88-vdW and 0.16 (18%) in RPBE. On average rev-vdW-DF2 put the 7 from the gas 0.56 eV (77%) too low, the 5 splittings on the surface 0.29 eV (31%) too low and the 3 recombinations 0.28 eV (22%) too high. In rev-vdW-DF2, 29 differences between them of over 0.2 eV (0.87 on average) were 58% off, and 86% had the right sign. So rev-vdW-DF2 missed our pass mark (0.2 eV and 25%, with differences under 50% off and 85% right in sign). RPBE met it. Trends between faces are barely tested. No measured case had a halogen, a precursor or a large ligand, or was on Mo or a silicide.", "That check is of clean faces. Among spectators only two values were checked, water's binding among O on Ru and CO's barrier to burning among O on Rh (with 0.44 of a layer, against the measured 0.5), and the mean absolute error was 0.18 eV (20% of the mean size) in rev-vdW-DF2, 0.33 (37%) in r²SCAN+rVV10, 0.18 (21%) in optB88-vdW and 0.27 (30%) in RPBE. These are too few for a pass.", "A lower arrangement may exist. A fragment that is no step's reactant has seldom had such a start.", "Of 161 random states and tops on covered faces, a search twice as long from another seed found one lower by over 0.1 eV for 29 (18%), by 1.12 eV at most, and only a higher one for 25. It found one for 1 of the 2 that had none.", "In 14 random cases with no spin in the narrower cells, VASP's r²SCAN+rVV10 gave the saddles' heights over their two ends within 0.008 eV of this program's on average (1.0% of their mean size), and 0.04 eV at worst."], "outcome": "The top is a saddle that was converged on DFT's forces, with a negative curvature along its mode. DFT relaxations from its two sides gave the structures before and after it. Those could stop at 0.05 eV/Å, so either may be a shelf and no true minimum.", "top_above_the_reactants_eV": {"covered": {"rev-vdW-DF2": 0.3, "r²SCAN+rVV10": 0.29, "optB88-vdW": 0.41, "RPBE": 0.44, "range": "0.15 eV, 42% of their mean size (0.12 eV without RPBE)"}, "clean": {"rev-vdW-DF2": 0.35, "r²SCAN+rVV10": 0.33, "optB88-vdW": 0.44, "RPBE": 0.51}}, "top_above_the_free_molecule_eV": {"covered": {"rev-vdW-DF2": -0.14, "r²SCAN+rVV10": -0.49, "optB88-vdW": 0.1, "RPBE": 2.08, "range": "2.57 eV, 366% of their mean size (0.59 eV without RPBE)", "signs": "differ"}, "clean": {"rev-vdW-DF2": -0.93, "r²SCAN+rVV10": -1.21, "optB88-vdW": -0.82, "RPBE": 0.22}}, "top_above_the_products_eV": {"covered": {"rev-vdW-DF2": 0.49, "r²SCAN+rVV10": 0.59, "optB88-vdW": 0.58, "RPBE": 0.5, "range": "0.10 eV, 19% of their mean size (0.10 eV without RPBE)"}, "clean": {"rev-vdW-DF2": 0.74, "r²SCAN+rVV10": 0.8, "optB88-vdW": 0.75, "RPBE": 0.69}}, "reaction_energy_eV": {"covered": {"rev-vdW-DF2": -0.2, "r²SCAN+rVV10": -0.3, "optB88-vdW": -0.17, "RPBE": -0.06, "range": "0.24 eV, 132% of their mean size (0.13 eV without RPBE)", "signs": "agree"}, "clean": {"rev-vdW-DF2": -0.39, "r²SCAN+rVV10": -0.47, "optB88-vdW": -0.31, "RPBE": -0.19}}, "rise_of_the_top_from_the_clean_face_eV": {"rev-vdW-DF2": 0.79, "r²SCAN+rVV10": 0.72, "optB88-vdW": 0.92, "RPBE": 1.87, "range": "1.15 eV, 107% of their mean size (0.20 eV without RPBE)", "signs": "agree"}, "rates": {"about": "By transition-state theory, at kT/h over the highest in free energy of the top and the two sides, with no tunnelling, diffusion or count of equivalent paths. Where two fragments meet, a constant is per site, and is to be multiplied by both coverages. The adsorbate's atoms vibrate harmonically on a rigid slab, with imaginary modes and those under 50 cm⁻¹ raised to that, which understates the entropy of what is loosely bound. They leave out the layer's own vibrations and the entropy of its arrangements.", "°C": [200, 300, 400], "forward": {"rev-vdW-DF2_zero_point_change_to_the_top_eV": -0.13, "rev-vdW-DF2_prefactor_over_the_top_at_300_°C_per_s": "2.6e+12", "log10_rate_constant_per_s": {"rev-vdW-DF2": [10.6, 10.9, 11.2], "r²SCAN+rVV10": [10.7, 11.0, 11.2], "optB88-vdW": [9.4, 9.9, 10.3], "RPBE": [9.0, 9.7, 10.1], "range": [1.7, 1.3, 1.1], "range_without_RPBE": [1.3, 1.1, 0.9]}}, "backward": {"rev-vdW-DF2_zero_point_change_to_the_top_eV": -0.03, "rev-vdW-DF2_prefactor_over_the_top_at_300_°C_per_s": "8.9e+12", "log10_rate_constant_per_s": {"rev-vdW-DF2": [7.9, 8.8, 9.5], "r²SCAN+rVV10": [6.9, 8.0, 8.7], "optB88-vdW": [7.0, 8.1, 8.8], "RPBE": [7.9, 8.8, 9.4], "range": [1.0, 0.8, 0.8], "range_without_RPBE": [1.0, 0.8, 0.8]}}, "from_the_gas": {"about": "Of an ideal gas that is trapped at every collision, and then either leaves or takes this step, on 15 sites a nm². It assumes a free way to where the path begins, which may be a ready hole in the layer, so the real chance may be orders of magnitude lower.", "collisions_per_site_and_s_at_10_Pa": [12000.0, 11000.0, 10000.0], "log10_chance_per_collision_if_the_way_in_is_free": {"rev-vdW-DF2": [-3.9, -4.1, -4.3], "r²SCAN+rVV10": [-0.4, -1.1, -1.7], "optB88-vdW": [-6.4, -6.2, -6.1], "RPBE": [-27.5, -23.6, -20.9], "range": [27.1, 22.5, 19.2], "range_without_RPBE": [6.0, 5.1, 4.4]}}}, "in_rev-vdW-DF2": {"apart": {"CH3CHCH2*": "C to 1 Rh (×2)", "CH2CHCH2*": "C to 1 Rh (×3)", "H*": "H to 3 Rh"}, "along_the_path": {"before": {"eV_against_the_top_on_the_structures_mesh": -0.32, "parting_C6–H8_Å": 1.12, "bonded": "C to 1 Rh (×2)"}, "top": {"eV_against_the_top_on_the_structures_mesh": 0.0, "parting_C6–H8_Å": 1.47, "bonded": "C to 1 Rh (×3); H to 2 Rh"}, "after": {"eV_against_the_top_on_the_structures_mesh": -0.22, "parting_C6–H8_Å": 2.18, "bonded": "C to 1 Rh (×3); H to 3 Rh"}}, "at_the_top": {"bonds_to_the_slab_Å": {"C1–Rh(s)": [2.14], "C4–Rh(s)": [2.31], "C6–Rh(s)": [2.29], "H8–Rh(s)": [1.72, 1.91]}, "own_bonds_Å": {"C1–H2": 1.09, "C1–H3": 1.09, "C1–C4": 1.44, "C4–H5": 1.09, "C4–C6": 1.43, "C6–H7": 1.09, "C6–H9": 1.1}, "bader_charge_e": 0.24, "bader_charges_e": {"C1": -0.1, "H2": 0.09, "H3": 0.08, "C4": -0.07, "H5": 0.08, "C6": -0.1, "H7": 0.13, "H8": 0.02, "H9": 0.1}, "work_function_eV": {"the_layer_alone": 7.07, "with_it": 6.71}, "wavenumbers_cm-1": "599i 182 194 249 293 382 456 469 503 740 867 921 980 1023 1036 1111 1179 1216 1362 1438 1448 1513 2985 3050 3075 3131 3167", "to_the_nearest_spectators_Å": ["H3–O(l) 2.12", "H7–O(l) 2.20", "H2–O(l) 2.22"], "structure_Å": "C1 0.00 0.00 2.02; H2 0.99 -0.26 2.39; H3 -0.78 -0.66 2.41; C4 -0.33 1.40 2.08; H5 0.47 2.13 2.26; C6 -1.67 1.82 2.32; H7 -1.83 2.82 2.73; H8 -2.60 1.79 1.18; H9 -2.34 1.05 2.74; Rh(s) 0.00 -0.26 -0.10; Rh(s) -1.31 1.98 0.06; Rh(s) -4.05 2.02 -0.04; O(l) -2.63 -1.68 2.46; O(l) -1.42 4.97 2.51; O(l) 2.56 -1.83 2.52"}}, "notes": ["In RPBE the reactant lies above the free molecule at this structure, so barriers and rates from that state mean little there."], "doubts": ["The barrier to getting through the layer from the gas has no estimate here, and may be what limits this step."], "run_times": ["a search for a fragment's layers with the learned potential PET-MAD (104 atoms): 1,546 s on 16 vCPUs (AMD EPYC).", "anneals by molecular dynamics, and relaxations with a learned potential, and not DFT (84 atoms): 80 s on one shared H100.", "relaxations with a learned potential, and not DFT (84 atoms): 2 s on one shared H100.", "rev-vdW-DF2 relaxation of a slab in our DFT code, 4 runs (84 atoms): 51 to 101 s each on 16 vCPUs (AMD EPYC).", "rev-vdW-DF2 single point on a slab in our DFT code, with a search for lower electronic states, 3 runs (84 to 93 atoms): 80 to 455 s each on 16 vCPUs (AMD EPYC, Intel Xeon).", "a search for a fragment's poses with the learned potential PET-MAD (73 atoms): 156 s on 16 vCPUs (AMD EPYC).", "a search for a step's saddles with the learned potential PET-MAD, 2 runs (73 to 93 atoms): 770 to 1,138 s each on 16 vCPUs (AMD EPYC, Intel Xeon).", "a search for a fragment's poses among spectators with the learned potential PET-MAD (93 atoms): 231 s on 16 vCPUs (AMD EPYC).", "rev-vdW-DF2 search for a saddle and its ends in our DFT code, with the learned potential PET-MAD choosing the steps (93 atoms): 4,351 s on 16 vCPUs (Intel Xeon).", "r²SCAN+rVV10 single point on a slab in our DFT code, with a search for lower electronic states, 2 runs (84 to 93 atoms): 171 to 185 s each on 16 vCPUs (AMD EPYC).", "optB88-vdW single point on a slab in our DFT code, with a search for lower electronic states, 2 runs (84 to 93 atoms): 48 to 92 s each on 16 vCPUs (AMD EPYC).", "RPBE single point on a slab in our DFT code, with a search for lower electronic states, 2 runs (84 to 93 atoms): 43 to 95 s each on 16 vCPUs (AMD EPYC, Intel Xeon).", "rev-vdW-DF2 force constants of an adsorbate by finite differences in our DFT code, 2 runs (93 atoms): 545 to 929 s each on 16 vCPUs (AMD EPYC, Intel Xeon)."]}